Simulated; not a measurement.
{"material": "amorphous Ta₀.₉Be₀.₁O₂.₃₅ on GaN", "family": "amorphous insulators on GaN and silicon carbide", "design": {"channel": "GaN", "host": "Ta", "guest": "Be", "share": 0.1, "nitrogen": 0}, "what": "band alignment of amorphous Ta₀.₉Be₀.₁O₂.₃₅ on GaN(0001)", "method": "The line-up is the mean of 10 stacks in r²SCAN, and the insulator's edges are the median of 6 vibrating cells in dielectric-dependent PBE0. All were quenched with the learned potential PET-MAD. The channel's edges are HSE06's, with spin–orbit coupling. The code is our DFT code, but for the channel's lattice and spin–orbit shift and the permittivity, which are VASP's. The interfaces are abrupt, with no interlayer. A stack has a gap if r²SCAN gives it over 0.3 eV at its one k-point. The others are averaged in, and the barriers are unsound if they are the majority. The optical permittivity is from r²SCAN in VASP.", "check_against_measurements": {"summary": "Barriers for holes were compared with 18 photoemission values from three groups, mostly of simple oxides on GaN. A change of insulator within one group's values was 0.63 eV off, against 1.03 eV for predicting no change, but among the metal oxides alone it was hardly better than predicting no change. Barriers for electrons failed the same check (1.6 eV off, no better than no change), and oxynitrides, the interface's own dipole and the other properties are unchecked.", "properties": {"barrier for holes": {"bar": "missed, with an error in a change of 0.63 eV, where 0.5 was allowed and predicting no change gives 1.03", "least_change_taken_as_resolved": "0.65 eV"}}, "failed": {"barrier for electrons": "an error in a change of 1.63 eV, against a bar of 0.50 and 1.60 for predicting no change"}}, "known_limit": "Against 12 measured cases on GaN and SiC, ten of this method's conduction edges were within about 0.8 eV, as often high as low. MgO's was about 3 eV too low, and that of an oxide of Al and Ti 1.5 eV too high. So a change in the barrier for electrons between insulators was no better than predicting none.", "caveats": ["By our own rule, a cell is partly crystallised if its cations' strongest Bragg peak is over half a perfect crystal's. Glassy ones have 0.15 to 0.4 of it, and some lie between.", "The hybrid's gaps of these glasses can miss those of real films by about 2 eV either way. Silica's is 9.9 eV against a measured 8.9 (Afanas'ev and Stesmans, 2000), and MgO's barriers on GaN are 2.3 eV for holes and 0.1 for electrons, against a measured 1.2 and 2.8 (Supardan and colleagues, 2019)."], "against_photoemission": "This very pair wasn't compared. In the check's Ta₂O₅ on GaN, the insulator's conduction edge over the channel's valence edge is 0.78 eV above one group's measured value, and the barrier for holes is 0.44 eV above one group's measured value. This design may miss by another amount.", "percent_of_stacks_with_a_gap": 100.0, "channel_gap_ev": 3.154, "values": {"electron_barrier_ev": 1.261, "hole_barrier_ev": 1.049, "insulator_gap_ev": 5.465, "density_g_cm3": 6.689, "optical_permittivity": 3.859}, "standard_errors_of_sampling": {"electron_barrier_ev": 0.142, "hole_barrier_ev": 0.11, "insulator_gap_ev": 0.173, "density_g_cm3": 0.083, "optical_permittivity": 0.064}, "partly_crystallised_but_counted_with_the_rest": {"stacks": "0 of 10", "cells_of_the_glass": "0 of 6"}, "definitions": "The barrier for holes is the channel's valence edge less the insulator's, and that for electrons is the insulator's conduction edge less the channel's. By our own rule, the glass's valence edge passes over one filled level for every 20 anions, which in oxides usually puts it 0.2 to 0.7 eV under the highest, and with nitrogen can put it further. Its conduction edge passes over up to as many empty levels that are spread over fewer than ten atoms.", "run_times": ["r²SCAN and HSE06 on the channel's crystal in our DFT code (4 atoms): 11 s on 16 vCPUs (Intel Xeon).", "melt, quench and vibrations of the glass with PET-MAD, 6 runs (97 atoms): 1,395 to 1,918 s each on 4 vCPUs (AMD EPYC).", "r²SCAN relaxation of the glass in our DFT code, 6 runs (97 atoms): 263 to 558 s each on 16 vCPUs (AMD EPYC, Intel Xeon).", "levels of the glass in our DFT code, once with HSE06 and twice with dielectric-dependent PBE0, 6 runs (97 atoms): 185 to 330 s each on 16 vCPUs (AMD EPYC).", "melt and quench of the insulator on the channel with PET-MAD, 10 runs (281 atoms): 1,075 to 1,841 s each on 16 vCPUs (AMD EPYC).", "r²SCAN relaxation of the stack in our DFT code, 10 runs (371 atoms): 356 to 1,646 s each on 16 vCPUs (Intel Xeon)."]}